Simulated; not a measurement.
{"formula": "NaTl2MnCl6", "space_group": "I4/m", "property": "magnetic ground state among collinear orders", "method": {"name": "r²SCAN+U+rVV10 (U = 1.7 eV on Mn)", "program": "dft", "known_error": "On oxides and halides with a U in our tests, it told rightly whether a magnet has a net moment or is an antiferromagnet in 158 of 184, missed measured ordered moments by 0.3 μB on average, and gave an order to 10 of 11 that really have none. Its competing phases and elements may have used any of our builds. Put on one zero, their energies agreed within 0.13 meV per atom in nine of ten, but about one magnetic run in fifty ended in another state."}, "notes": ["The moments are spins alone, and a site's is that within a sphere whose radius is about 0.4 of its atom's shortest bond.", "A label such as Cl1 counts that element's sites, in the structure's order.", "The values with spin–orbit coupling rest on a further run, with no atom moved and the spins started along c. All the others leave it out.", "In our tests on five chlorides and bromides, the gap in r²SCAN with a U was up to 1.5 eV too narrow."], "caution": "Some of these results are doubtful; see the notes after them.", "values": {"magnetic_order": "ferromagnetic", "kind_of_order_is_decided_in_this_method": true, "net_moment_μB_per_formula_unit": 4.0, "magnetisation_T": 0.19, "site_moments_μB": {"Mn": 3.74, "Cl1": 0.04, "Cl2": -0.04}, "with_spin_orbit": {"sizes_of_spin_moments_μB": {"Mn": 3.74}, "net_spin_moment_μB_per_formula_unit": 4.0}, "without_it_on_the_same_k_points": {"sizes_of_spin_moments_μB": {"Mn": 3.74}, "net_spin_moment_μB_per_formula_unit": 4.0}, "list_of_orders": [{"order": "parallel spins", "energy_meV_per_magnetic_atom": 0}, {"order": "spins opposed in half of the Mn–Mn pairs at 6.87 Å and half at 7.21 Å", "energy_meV_per_magnetic_atom": 3.0}, {"order": "spins opposed in 3/4 of the Mn–Mn pairs at 6.87 Å and half at 7.21 Å", "energy_meV_per_magnetic_atom": 3.4}, {"order": "spins opposed in all of the Mn–Mn pairs at 6.87 Å and half at 7.21 Å", "energy_meV_per_magnetic_atom": 3.8}]}, "structure": {"cell": {"a": 6.866, "c": 10.667}, "sites": [["Na", "2a", 0, 0, 0], ["Tl", "4d", 0, 0.5, 0.25], ["Mn", "2b", 0, 0, 0.5], ["Cl", "4e", 0, 0, 0.255], ["Cl", "8h", 0.2135, 0.3267, 0]], "relaxed_in": "r²SCAN+U+rVV10 (U = 1.7 eV on Mn)", "starting_structure": "a calculated one from the Open Quantum Materials Database"}, "ground_state": {"method": "r²SCAN+U+rVV10", "program": "dft", "energy_above_hull_meV_per_atom": 49}, "notes_on_the_results": {"notes": ["By their coarse meshes of k-points, the list's energies can be several meV off.", "This is the lowest state found from five collinear starts. The list's distances and energies, per Mn, are from rougher runs with fewer k-points, on the structure relaxed from parallel spins. With the full k-points, and relaxed only where that promised a gain, the best other state lies 3.0 meV per Mn higher. The list leaves out further states, from +4.5 up.", "The electrons with a U may settle in several states, and this is the lowest that a search found in this cell."]}}